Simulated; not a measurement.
{"formula": "Na3VS4", "space_group": "P-42_1c", "property": "band gap", "method": {"name": "HSE06, without phonons or spin–orbit coupling, but for the values that name the coupling", "program": "dft", "known_error": "We have no test on such crystals, and in our tests on other compounds of early transition metals HSE06 was usually wider than the measured gap, mostly an edge of absorption, by 0.4 to 1.0 eV."}, "notes": ["HSE06's band edges were sought on its k-mesh, at points where the ground state's bands lie at or near their edges, and where its own levels pointed to a narrower gap. So a place that symmetry doesn't fix is usually taken from those bands, and is only rough.", "Coordinates of k are in the reciprocal axes of the conventional cell."], "caution": "The crystal's structure or ground state is in some doubt; see the notes after the results.", "structure": {"cell": {"a": 13.464, "c": 7.938}, "sites": [["Na", "4c", 0, 0, 0.2087], ["Na", "4d", 0, 0.5, 0.0774], ["Na", "8e", 0.0447, 0.2551, 0.355], ["Na", "8e", 0.2002, 0.7529, 0.0662], ["V", "8e", 0.0113, 0.7382, 0.781], ["S", "8e", 0.0091, 0.1867, 0.0146], ["S", "8e", 0.0798, 0.8384, 0.6053], ["S", "8e", 0.1084, 0.6129, 0.8207], ["S", "8e", 0.1289, 0.3107, 0.6784]], "relaxed_in": "r²SCAN", "starting_structure": "a measured one from the Crystallography Open Database"}, "values": {"band_gap_eV": 2.47, "gap_type": "indirect", "valence_top_at": "near k = (0, 0, 0.4)", "conduction_bottom_at": "Γ", "least_direct_gap_eV": 2.54, "least_direct_gap_at": "near k = (0, 0, 0.28)", "band_gap_with_spin_orbit_eV": 2.46}, "measured": ["The measured optical gap is about 2.1 eV, at an unstated temperature, by diffuse reflectance, on a powder, taken here to be of the form with space group P-42_1c (Ghazanfari et al., Inorganic Chemistry, 2024).", "A measured optical gap includes the effect of vibrations, which usually narrow it, by as much as 1 eV in the widest gaps. The exciton's binding lowers it too, and only some calculations include that. It can lie above a calculated one where the gap is indirect or forbidden, or where it is read from a Tauc plot, which depends on the kind of transition that is assumed."], "ground_state": {"method": "r²SCAN", "program": "dft", "energy_above_hull_meV_per_atom": 0, "band_gap_eV": 1.75, "magnetic_order": "none"}, "notes_on_the_results": {"notes": ["The gap with spin–orbit coupling is HSE06's, less the 0.01 eV that the coupling takes from the gap in r²SCAN on this structure.", "The remaining notes are on the crystal's structure and ground state.", "Learned potentials relaxed some other structures of this formula and put them higher, and DFT didn't calculate them, so one may still be lower."]}, "run_times": {"this_property": ["HSE06 single point with band energies (64 atoms, 4 k-points, bands at 7 k-points): 4.1 min on 32 vCPUs (Intel Xeon).", "r²SCAN+SOC single point with band energies (64 atoms, 8 k-points, with a search for the band edges over many further k-points): 14 min on 16 vCPUs (Intel Xeon).", "Together these used 5.8 vCPU-hours.", "Of these, the runs added for a study of the band edges with spin–orbit coupling (methods run: r²SCAN+SOC) used 3.6 vCPU-hours.", "A calculation may also rest on runs that weren't added for it."]}}